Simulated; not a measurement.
{"formula": "SrCuScTe3", "space_group": "P2_1/m", "property": "refractive index and optical absorption", "method": {"name": "r²SCAN+rVV10 by independent particles, moved to HSE06's gap, without excitons, local fields, phonons or spin–orbit coupling", "program": "dft", "known_error": "In our tests on 54 crystals with direct gaps over 1.2 eV, it missed the refractive index measured below the gap by 3% on average, while Abbe numbers were about a quarter too high, and absorption near the edge was often only half the measured."}, "notes": ["The onsets share the error of HSE06's gap. In our tests on 80 compounds of Cu or Ag, HSE06 missed the measured gap by 0.35 eV on average, and was usually too narrow.", "The remaining notes are on the crystal's structure and ground state.", "r²SCAN+rVV10 puts Cu's and Ag's filled d levels too high, so such a compound's gap is typically 0.6 to 1.1 eV too narrow, and can close."], "caution": "Some of these results are doubtful; see the notes after them.", "values": {"refractive_index_at_long_wavelengths": 2.96, "electronic_permittivity": 8.73, "refractive_index_at_589_nm": 3.75, "refractive_index_at_589_nm_by_polarisation": {"at 37° from a": 3.22, "along b": 3.77, "at 51° from c": 4.19}, "birefringence_at_long_wavelengths": 0.225, "birefringence_at_589_nm": 0.977, "abbe_number": null, "onset_of_direct_absorption_at_1_per_μm_eV": 1.4, "onset_above_band_gap_eV": 0.56, "onset_of_direct_absorption_at_10_per_μm_eV": 2.18, "direct_absorption_at_589_nm_per_μm": 6.8, "efficiency_of_an_ideal_solar_cell_0.5_μm_thick_by_direct_absorption_percent": 16.8}, "structure": {"cell": {"a": 8.759, "b": 4.228, "c": 9.541, "beta": 104.68}, "sites": [["Sr", "2e", 0.1926, 0.25, 0.2509], ["Cu", "2e", 0.0727, 0.25, 0.578], ["Sc", "2e", 0.675, 0.25, 0.1607], ["Te", "2e", 0.104, 0.25, 0.8647], ["Te", "2e", 0.5575, 0.25, 0.8408], ["Te", "2e", 0.7626, 0.25, 0.472]], "relaxed_in": "r²SCAN+rVV10", "starting_structure": "a calculated one from the Open Quantum Materials Database"}, "ground_state": {"method": "r²SCAN+rVV10", "program": "dft", "energy_above_hull_meV_per_atom": 0, "magnetic_order": "none"}, "notes_on_the_results": {"notes": ["Every transition is moved up by 0.48 eV, which makes the least direct gap 0.84 eV, as in HSE06. That is also its band gap.", "The transition across r²SCAN+rVV10's least direct gap, at Γ, is forbidden or nearly so: its Kane energy 2|p|²/m is under 0.01 eV. The first transition at that point whose mean Kane energy is 1 eV or more lies 1.33 eV higher.", "Direct absorption that is under 1 per μm, but can still matter in a thick piece, begins at the least direct gap of 0.84 eV.", "Some polarisation reaches 1 per μm at 1.24 eV, and at 1.68 eV all of them do, a spread of 0.44 eV. The first polarisation lies along b and the last at 4° from a, 90° apart.", "Up to 8 eV, the mean ε₂, smoothed by 0.1 eV, has peaks of 7.8 at 2.6 eV, 9.5 at 4.3 eV and 10 at 5.2 eV.", "Light of 589 nm lies above the direct gap, so the index there is the real part of a complex one, which we haven't tested and which can change fast with the wavelength. The mean index rises by 0.2246 from 656 to 486 nm, for an Abbe number of 12.2, which doesn't count, since the crystal absorbs at or near those wavelengths.", "Sunlight (AM1.5G) offers 52.4 mA/cm² above the band gap of 0.84 eV, of which a film 500 nm thick on a mirror, with no reflection at its front, absorbs 33.3. With only the radiative loss of a perfect absorber with that gap, a film's efficiency would be 16.8%. That is as uncertain as the absorption near the edge.", "The shift exceeds the gap that it corrects, so the strength of the absorption near the edge is uncertain. If p, d or f levels of Te form a band edge, spin–orbit coupling mixes them, which can brighten a weak or forbidden transition, though not one that parity forbids, and can shrink the spread between polarisations.", "Spin–orbit coupling, which is left out, narrows the least direct gap by 0.16 eV, and may move the onsets by as much. The absorption at 589 nm could then be much stronger.", "The remaining notes are on the crystal's structure and ground state.", "The crystal's relaxation moved far from the starting structure."]}, "run_times": {"this_property": ["HSE06 single point with band energies (12 atoms, 48 k-points, bands at 3 k-points): 36 s on 16 vCPUs (AMD EPYC).", "HSE06 single point (12 atoms, 48 k-points): 30 s on 16 vCPUs (AMD EPYC).", "r²SCAN+rVV10 single point with independent-particle optics (12 atoms, 100 k-points, 50-point k-mesh for the optics, 169 bands, k·p interpolation between the k-points): 31 s on 16 vCPUs (AMD EPYC).", "r²SCAN+rVV10 single point with independent-particle optics (12 atoms, 100 k-points, 1 k-point for the optics, 36 empty bands): 30 s on 16 vCPUs (AMD EPYC).", "Together these used 34 vCPU-minutes."]}}